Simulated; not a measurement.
{"formula": "Y3Si2", "space_group": "P4/mbm", "property": "magnetic ordering temperature, exchange couplings and magnons", "method": {"name": "r²SCAN linear response, with a classical Monte Carlo", "program": "The DFT code and UppASD 6.0.2"}, "notes": ["The spins are turned slightly, with all the electrons free to relax, and the energy is mapped on E = −Σ J e·e over pairs of unit vectors, so a positive J favours parallel spins.", "The response is on a k-mesh of 432 points, with 112 empty bands and a smearing of 0.1 eV.", "The Curie–Weiss temperature is much rougher than an ordering temperature, and can have the wrong sign where couplings compete.", "A coupling's neighbours are the number of such pairs that an atom of its first site has, on average.", "An element's sites are numbered as they come in the structure."], "caution": "Some of these results are doubtful; see the notes after them.", "values": {"curie_temperature_K": 51, "mean_field_temperature_K": 67, "curie_weiss_temperature_K": 65, "model_keeps_the_order": true, "magnon_bandwidth_meV": 259, "mean_spins_with_what_they_induce_μB": {"Y1": 0.32, "Y2": 0.18}, "chief_couplings": [{"pair": "Y1–Y2", "distance_Å": 3.49, "neighbours": 8, "J_meV": 2.27}, {"pair": "Y1–Y2", "distance_Å": 5.65, "neighbours": 8, "J_meV": 0.51}, {"pair": "Y2–Y2", "distance_Å": 3.72, "neighbours": 1, "J_meV": 1.55}, {"pair": "Y2–Y2", "distance_Å": 3.92, "neighbours": 4, "J_meV": -0.13}, {"pair": "Y2–Y2", "distance_Å": 4.24, "neighbours": 2, "J_meV": 0.95}, {"pair": "Y2–Y2", "distance_Å": 5.54, "neighbours": 2, "J_meV": -1.11}, {"pair": "Y2–Y2", "distance_Å": 6.89, "neighbours": 1, "J_meV": -0.59}, {"pair": "Y1–Y1", "distance_Å": 5.31, "neighbours": 4, "J_meV": 0.88}]}, "structure": {"cell": {"a": 7.503, "c": 4.238}, "sites": [["Y", "2a", 0, 0, 0], ["Y", "4h", 0.1752, 0.6752, 0.5], ["Si", "4g", 0.3836, 0.8836, 0]], "relaxed_in": "r²SCAN", "starting_structure": "a calculated one from the Alexandria database"}, "ground_state": {"method": "r²SCAN", "program": "dft", "energy_above_hull_meV_per_atom": 29, "magnetic_order": "ferromagnetic"}, "notes_on_the_results": {"notes": ["No d or f shell in it has a moment of over 0.25 μB, so the model takes the atoms with the largest moments for its spins. Such moments needn't act as rigid spins, so its temperatures may be far off.", "In this calculation it is a metal.", "All of one atom's couplings add up to: Y1 +22.7, Y2 +13.9 meV. The model fades them out between 7 and 14 Å, and each sum is of the faded ones, though the chief couplings are given whole.", "In the model this order is stable against every small turn, so no spiral, canting or other order lies lower.", "Moments this small change their size as they turn, which the model leaves out, so the temperatures may be wrong by a factor of two or more. Couplings that oppose this order cancel 33% of those that favour it. The Monte Carlo's figure is sensitive to errors in that share.", "The magnons are from linear spin-wave theory without anisotropy, and the stiffness D of ħω = Dq² is 364 meV Å², the geometric mean of three principal values that run from 210 to 480. That is an exchange stiffness A of 0.84 pJ/m. But the long waves depend too much on distant couplings for that to be given as a value. The higher magnons would be broadened by the electrons' spin flips.", "The remaining notes are on the crystal's structure and ground state.", "DFT often gives a metal weak moments that the real one lacks, so this one's may not be real."]}, "run_times": {"this_property": ["r²SCAN single point (10 atoms, 72 k-points, spin-polarised, light settings): 11 s on 4 vCPUs (AMD EPYC).", "r²SCAN single point with exchange couplings (10 atoms, 432 k-points, spin-polarised): 21 min on 16 vCPUs (Intel Xeon).", "UppASD, classical Heisenberg Monte Carlo temperature scan with the model's ground state and spin waves (6 spins and 850 couplings per cell, supercells of some thousands of spins): 25 s on 16 vCPUs (Intel Xeon).", "Together these used 5.6 vCPU-hours."]}}